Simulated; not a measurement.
{"formula": "Ag3Mn4ZrO12", "space_group": "Im-3", "property": "band gap", "method": {"name": "HSE06, without phonons or spin–orbit coupling", "program": "dft", "known_error": "In our tests HSE06 and r²SCAN disagreed on which magnets are half-metals, as on Co₂MnSi and Co₂FeSi, and we have no test of one spin's gap against measurement."}, "notes": ["HSE06 exaggerates a metal's splitting of the spins, and can make a half-metal of one that really has no such gap, or no moments.", "The calculation keeps the crystal's symmetry, so it could miss a gap that needs orbitals or charges to order, or atoms to pair.", "The remaining notes are on the crystal's structure and ground state.", "r²SCAN+U can choose the wrong magnetic order, or give one to a crystal that really has none."], "caution": "The crystal's structure or ground state is in some doubt; see the notes after the results.", "structure": {"cell": {"a": 7.444}, "sites": [["Ag", "6b", 0, 0.5, 0.5], ["Mn", "8c", 0.25, 0.25, 0.25], ["Zr", "2a", 0, 0, 0], ["O", "24g", 0, 0.1823, 0.2751]], "relaxed_in": "r²SCAN+U (U = 1.7 eV on Mn)", "starting_structure": "a calculated one from the Open Quantum Materials Database"}, "values": {"band_gap_eV": 0.0, "gap_of_one_spin_eV": 3.48, "sizes_of_the_largest_moments_within_atomic_spheres_μB": {"Mn": 3.12, "Ag": 0.43, "O": 0.16}}, "ground_state": {"method": "r²SCAN+U", "program": "dft", "energy_above_hull_meV_per_atom": 118, "band_gap_eV": 0.0, "magnetic_order": "ferrimagnetic"}, "notes_on_the_results": {"notes": ["It is a half-metal in HSE06: the minority spin has a gap of 3.48 eV, with the Fermi level about 1.2 eV above the gap's lower edge.", "In r²SCAN+U it is a half-metal too.", "The remaining notes are on the crystal's structure and ground state.", "The crystal comes out as a metal with its U, which suits insulators: a U favours moments, and an order of charges or orbitals that would open a gap can be missed."]}, "run_times": {"this_property": ["HSE06 single point with band energies (20 atoms, 5×5×5 k-mesh, bands at 4 k-points, spin-polarised): 81 s on 16 vCPUs (AMD EPYC).", "HSE06 single point with band energies (20 atoms, 5×5×5 k-mesh, bands at 4 k-points, spin-polarised): 1.7 min on 32 vCPUs (Intel Xeon).", "PBEsol+U single point, 6 runs (20 atoms, 3×3×3 k-mesh, spin-polarised): 12 to 20 s each on 4 vCPUs (Intel Xeon), summing to 1.7 min.", "PBEsol+U search for the lowest filling of the orbitals (20 atoms, 3×3×3 k-mesh, spin-polarised, light settings): 14 s on 4 vCPUs (Intel Xeon).", "Together these used 85 vCPU-minutes."]}}